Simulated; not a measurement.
{"formula": "YMgRh4", "space_group": "F-43m", "property": "orbital make-up of the electronic states", "method": {"name": "r²SCAN, with Löwdin's projections of the states", "program": "our DFT code", "known_error": "In our tests on 61 crystals, our DFT code and VASP agreed within 0.05 eV on a centre and 1 point on a share nine times in ten, but another choice of orbitals often changes a share by 10 to 60% of itself, and typically moves a centre by 0.1 eV, or by 0.3 for an early metal's d and 0.7 for a metal's p."}, "notes": ["Our DFT code projects the states on free atoms' orbitals, made orthogonal by Löwdin's method, and our own script averages over energy, so counts and shares are approximate.", "A shell's centre is the mean energy of the middle 80% of its filled states, over all its element's atoms, and its marks are the means around their 10% and 90% points. Its count includes its share of the bonds, so a formally empty shell has one too.", "Energies are from the Fermi level, and states are counted down to −12 eV, or −17 for Y 4d. A shell may have gaps between its marks, so its centre is a mean and needn't be a level. Weight in a distant band can pull a mark far out, and the centre too.", "Densities of states are of both spins, and are converged to about 5%, except beside narrow peaks and in dips. Those at the Fermi level are averaged over about 0.1 eV, so beside a steep edge they take in its tail.", "The rest of the states lies in shells that aren't named, such as most elements' outer s, or in no orbital, as between the atoms. Most metals' empty p shells aren't projected on, so their neighbours' counts and shares take in part of that weight.", "The d shell of Y is wide enough to take in part of the neighbours' states, so its weight in the filled states and at the Fermi level can be too high."], "values": {"filled_shells": {"Y 4d": {"electrons_per_atom": 2.1, "centre_eV": -2.48, "lower_mark_eV": -4.5, "upper_mark_eV": -0.8}, "Rh 4d": {"electrons_per_atom": 8.3, "centre_eV": -2.51, "lower_mark_eV": -4.5, "upper_mark_eV": -0.6}}, "states_at_the_fermi_level_per_eV_per_atom": 0.64, "mean_states_per_eV_per_atom_in_ranges_from_the_fermi_level": {"−1.5 to 0 eV": 1.28, "−0.3 to 0 eV": 1.04, "0 to 0.3 eV": 0.61, "0 to 1.5 eV": 0.56}, "shares_at_the_fermi_level_percent": {"Rh 4d": 84, "Y 4d": 7, "the rest": 8}, "states_at_the_fermi_level_per_eV_per_atom_of_its_element": {"Y 4d": 0.28, "Rh 4d": 0.81}}, "structure": {"cell": {"a": 7.38}, "sites": [["Y", "4a", 0, 0, 0], ["Mg", "4c", 0.25, 0.25, 0.25], ["Rh", "16e", 0.6245, 0.6245, 0.6245]], "relaxed_in": "r²SCAN", "starting_structure": "a calculated one, made by putting other elements into a structure from the Materials Project or the Crystallography Open Database and relaxing it with the learned potential PET-OMat"}, "ground_state": {"method": "r²SCAN", "program": "our DFT code", "energy_above_hull_meV_per_atom": 1, "magnetic_order": "none"}, "notes_on_the_results": {"notes": ["Within 1.5 eV of the Fermi level the density of states, per eV and atom and averaged over about 0.1 eV, is highest (2.11) at −0.70 eV. Within 1.5 eV of the Fermi level it is lowest (0.40) at +1.05 eV."]}, "run_times": {"this_property": ["Our DFT code, r²SCAN single point with density of states (6 atoms, 8×8×8 k-mesh, 16×16×16 k-mesh for the density of states): 21 s on 4 vCPUs (AMD EPYC)."]}}